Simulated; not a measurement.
{"formula": "Sc5Mg2Hf", "space_group": "I4/mmm", "property": "plasma frequency and Fermi velocity", "method": {"name": "r²SCAN", "program": "The DFT code and BoltzTraP2 26.3.1", "known_error": "In our tests on 28 metals, its plasma frequencies missed the measured ones by 13% in the median and were mostly too high, most of all in the magnets Fe and FeSn, at 1.7 and 2.6 times the measured."}, "notes": ["BoltzTraP2 interpolated the bands from 108 irreducible k-points. The sums over the Fermi surface are at 300 K, without spin–orbit coupling. The plasma frequency is Drude's, unscreened. All electrons are taken to have one mean free path λ, which isn't calculated. Correlations that make electrons heavier are left out."], "structure": {"cell": {"a": 4.643, "c": 17.668}, "sites": [["Sc", "2a", 0, 0, 0], ["Sc", "8g", 0, 0.5, 0.1226], ["Mg", "4e", 0, 0, 0.2499], ["Hf", "2b", 0, 0, 0.5]], "relaxed_in": "r²SCAN", "starting_structure": "a calculated one from the Alexandria database"}, "values": {"plasma_frequency_eV": 2.55, "rms_fermi_velocity_1e5_m_per_s": 2.55, "resistivity_times_mean_free_path_1e-16_ohm_m2": 21.7, "lowest_plasma_frequency_eV": 1.79, "highest_plasma_frequency_eV": 2.86, "resistivity_times_mean_free_path_along_best_axis_1e-16_ohm_m2": 17.4, "resistivity_times_mean_free_path_along_worst_axis_1e-16_ohm_m2": 43.7}, "ground_state": {"method": "r²SCAN", "program": "dft", "energy_above_hull_meV_per_atom": 22, "magnetic_order": "none"}, "notes_on_the_results": {"notes": ["The plasma frequency is 2.86 eV in the ab plane and 1.79 along c, with a root mean square of 2.55. On their own k-mesh, these sums have 0.91 states per eV and atom at the Fermi level.", "The resistivity times λ is 17.4 × 10⁻¹⁶ Ω m² in the ab plane and 43.7 along c, with a harmonic mean of 21.7."]}, "run_times": {"this_property": ["r²SCAN single point with band energies, 2 runs (8 atoms, 243 k-points): 15 s (bands at 48 k-points) and 19 s (bands at 108 k-points) on 4 vCPUs (AMD EPYC).", "r²SCAN single point with band energies (8 atoms, 243 k-points, bands at 320 k-points): 11 s on 16 vCPUs (AMD EPYC).", "BoltzTraP2, band interpolation and Boltzmann transport, 2 runs (8 atoms, 8 bands): 3 s (48 irreducible k-points) and 3 s (108 irreducible k-points) on 4 vCPUs (AMD EPYC).", "Together these used 5.6 vCPU-minutes."]}}